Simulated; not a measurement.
{"formula": "InTeS", "space_group": "P2_1/c", "property": "band gap under pressure", "method": {"name": "r²SCAN+rVV10, from cells of slightly less and more volume with the shape and atoms relaxed, at 0 K", "program": "dft", "known_error": "In our tests of r²SCAN on nine mostly stiff crystals without moments, the gap's dE/d ln V was on average 1.0 eV from the measured one and its dE/dP 7 meV per GPa, though a soft crystal's error per GPa can be many times that."}, "notes": ["The slopes leave out spin–orbit coupling, which can change them."], "caution": "Some of these results are doubtful; see the notes after them.", "structure": {"cell": {"a": 7.084, "b": 5.665, "c": 8.256, "beta": 90.53}, "sites": [["In", "4e", 0.1486, 0.1935, 0.3741], ["Te", "4e", 0.4785, 0.684, 0.6165], ["S", "4e", 0.0533, 0.7498, 0.8772]], "relaxed_in": "r²SCAN+rVV10", "starting_structure": "a calculated one from the Alexandria database"}, "values": {"gap_slope_with_pressure_meV_per_GPa": -141, "gap_slope_with_log_volume_eV": 4.97, "least_direct_gap_slope_with_log_volume_eV": null, "hydrostatic_bulk_modulus_GPa": 35.3}, "ground_state": {"method": "r²SCAN+rVV10", "program": "dft", "energy_above_hull_meV_per_atom": 58, "band_gap_eV": 0.11, "band_gap_with_spin_orbit_eV": 0.12, "magnetic_order": "none"}, "notes_on_the_results": {"notes": ["With 1% less and more volume (steps of 0.01 in ln V), and the shape and atoms relaxed, the pressure changes by +0.36 and −0.35 GPa, which is a bulk modulus of 35.3 GPa. Each 1% of volume changes a by 0.22%, b by 0.61% and c by 0.17%, and the angles too.", "The r²SCAN+rVV10 gap changes by −52 meV when squeezed and by +48 meV when stretched, so dE/d ln V is 4.97 eV and dE/dP is −140.7 meV per GPa.", "The least direct gap changes by +9 meV when squeezed and by −22 meV when stretched. Those make no single slope. The squeezed side alone gives a dE/d ln V of −0.91 eV and the stretched side −2.16, and neither counts as a result.", "The remaining notes are on the crystal's structure and ground state.", "In r²SCAN+rVV10, a gap as narrow as this crystal's is often half the real one, or less."]}, "run_times": {"this_property": ["r²SCAN+rVV10 relaxation in a fixed cell, 9 runs (12 atoms, 120 k-points): from 10 s (1 step) to 28 s (5 steps) on 16 vCPUs (AMD EPYC), summing to 2.9 min.", "r²SCAN+rVV10 single point with band energies, 3 runs (12 atoms): from 14 s (120 k-points, bands at 219 k-points) to 16 s (72 k-points, bands at 143 k-points) on 16 vCPUs (AMD EPYC), summing to 44 s.", "Together these used 59 vCPU-minutes."]}}